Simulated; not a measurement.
{"formula": "Fe0.5Zr0.5Pt3", "space_group": "Pm-3m", "property": "random alloy", "of": {"alloy": "Fe1-xZrxPt3", "x": 0.5}, "method": {"name": "r²SCAN on a special quasirandom cell of 64 atoms, at 0 K and without the entropy of mixing", "program": "The DFT code, and icet 4.0 for the arrangement", "known_error": "We have no test on such alloys, and in our tests on eight alloys of two metals, the mixing energy missed the measured or fitted one by 17 meV per atom on average, and by 48 in Cu–Au."}, "notes": ["In our tests on metals, r²SCAN made strong magnets' moments 14% too large on average, and gave moments to many that have no magnetic order, which can also shift a mixing energy.", "The distances are means over each shared site's 12 nearest atoms.", "r²SCAN puts the magnetic metals Cr, Fe and Co too low in energy beside many of their compounds, so one that has been made can seem unstable, most of all where that element is among its competing phases. In our tests, the formation energies of CoSb, Co₂P, Zr₂Co, HfCo₂, FeGe, FeSi and Cr₃Si lay about 0.1 to 0.2 eV per atom above measured ones, but those of Pt's alloys with Cr or Fe (CrPt₃, FePt, FePt₃ and Fe₃Pt) lay about as far below."], "structure": {"cell": {"a": 3.957}, "sites": [[{"Fe": 0.5, "Zr": 0.5}, "1a", 0, 0, 0], ["Pt", "3c", 0, 0.5, 0.5]], "relaxed_in": "r²SCAN", "starting_structure": "one between the relaxed FePt3 and ZrPt3, both begun in the structure of FePt3, which is a measured one from the Crystallography Open Database"}, "values": {"mixing_energy_meV_per_atom": 1.2, "interaction_parameter_eV_per_shared_site": 0.019, "formation_energy_eV_per_atom": -0.701, "net_spin_moment_μB_per_atom": 0.0, "mean_sizes_of_spin_moments_in_atomic_spheres_μB": {"Fe": 3.66}, "density_g_per_cm3": 17.66, "volume_Å3_per_atom": 15.49, "volume_above_vegards_law_percent": 0.3, "mean_nearest_neighbour_distances_Å": {"Fe–Pt": 2.78, "Zr–Pt": 2.82}}, "ground_state": {"method": "r²SCAN", "program": "dft", "energy_above_hull_meV_per_atom": 7}, "notes_on_the_results": {"notes": ["Among measured and predicted phases the hull is of FePt3 (Pm-3m) and ZrPt3 (P6_3/mmc), and lies 6 meV per atom below the end members in this structure, from which the mixing energy is taken.", "The mixing energy takes the end members on the cell's own k-points, and would be 1.4 meV per atom with them on their usual meshes. In our tests on small cells of metals, the k-points left errors of up to 4 meV per atom in the mixing energy.", "The cell's spins were started in the antiferromagnetic order that was found for FePt3. No other start was tried, so a lower state may exist, and a real alloy's spins may be disordered. The mixing energy is taken from each end member's own lowest state, which for ZrPt3 has no moments.", "The structure is the supercell's average, in FePt3's symmetry, and the atoms lie up to 0.05 Å from its sites. A learned potential took the relaxation's first steps, and DFT finished it.", "The formation energy is relative to ferromagnetic bcc Fe, ω-Zr (lower in r²SCAN than its usual form) and fcc Pt."]}, "run_times": {"this_property": ["r²SCAN single point, 9 runs: from 4 s (4 atoms, 686 k-points, light settings) to 11 s (8 atoms, 432 k-points, spin-polarised, light settings) on 4 vCPUs, summing to 79 s.", "r²SCAN single point, 3 runs (spin-polarised): from 13 s (16 atoms, 256 k-points, light settings) to 81 s (16 atoms, 864 k-points) on 16 vCPUs, summing to 2.0 min.", "r²SCAN relaxation (4 atoms, 686 k-points, spin-polarised, 5 steps): 7 s on 4 vCPUs (AMD EPYC).", "r²SCAN relaxation, 3 runs (spin-polarised, 5 steps): from 15 s (4 atoms, 3,456 k-points) to 44 s (8 atoms, 300 k-points) on 16 vCPUs, summing to 90 s.", "r²SCAN single point (4 atoms, 686 k-points, spin-polarised, light settings): 10 s on 4 vCPUs (AMD EPYC).", "r²SCAN single point with band energies (8 atoms, 1,728 k-points, bands at 175 k-points, spin-polarised): 30 s on 16 vCPUs (AMD EPYC).", "r²SCAN single point with density of states (8 atoms, 144 k-points, 1,152-point k-mesh for the density of states, spin-polarised): 19 s on 4 vCPUs (AMD EPYC).", "r²SCAN+SOC single point with density of states (8 atoms, 144 k-points, 1,152-point k-mesh for the density of states): 2.0 min on 16 vCPUs (Intel Xeon).", "The learned potential PET-MAD, first guess at the structure, which DFT may not use (4 atoms): 10 s on 4 vCPUs (AMD EPYC).", "r²SCAN single point, 6 runs: from 4 s (4 atoms, 686 k-points, light settings) to 29 s (8 atoms, 1,000 k-points, spin-polarised) on 4 vCPUs (AMD EPYC), summing to 58 s.", "r²SCAN single point (64 atoms, 5×5×5 k-mesh, spin-polarised): 10 min on 16 vCPUs (AMD EPYC).", "r²SCAN relaxation, 2 runs (4 atoms, 4 steps): 8 s (9×9×9 k-mesh) and 15 s (3,456 k-points) on 4 vCPUs (AMD EPYC).", "r²SCAN relaxation (64 atoms, 48 k-points, spin-polarised, 4 steps): 6.9 min on 16 vCPUs (AMD EPYC).", "r²SCAN single point with band energies (4 atoms, 686 k-points, bands at 140 k-points): 9 s on 4 vCPUs (AMD EPYC).", "The learned potential PET-OMat, relaxations of the shaken end members, with the choice of their supercell (64 atoms): 21 s on 4 vCPUs (AMD EPYC).", "icet and the learned potential PET-OMat, search for a special quasirandom structure, and its relaxation to start DFT from (64 atoms): 29 s on 4 vCPUs (AMD EPYC).", "Together these used 6.5 vCPU-hours.", "Of these, the runs added for a random alloy's supercell (methods run: r²SCAN, a learned potential) used 6.0 vCPU-hours.", "A calculation may also rest on runs that weren't added for it.", "Its runs, timed or not, include those on its pure end members."]}}